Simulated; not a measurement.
{"formula": "Y6Al2SiS14", "space_group": "P3", "property": "elastic stiffness", "method": {"name": "r²SCAN, from the stresses under strains of about 1% with the atoms relaxed, at 0 K", "program": "dft", "known_error": "In our tests of r²SCAN on semiconductors and insulators without moments, the bulk modulus was typically 6% from the measured one (167 crystals), and the shear modulus 4%, mostly too high (57)."}, "notes": ["The constants are the independent ones, in Voigt's notation, with x along a and y in the plane of a and b.", "The first three moduli are a polycrystal's, as Hill's means of Reuss's and Voigt's bounds, and they give the sound speeds and the Debye temperature. The hydrostatic bulk modulus is a single crystal's, in the limit of zero pressure. The minimum conductivity is Cahill's estimate of what vibrations alone would carry in the same solid fully disordered, at high temperature, and isn't the crystal's.", "An elastically stable crystal can still have unstable vibrations.", "The remaining notes are on the crystal's structure and ground state.", "The gap in r²SCAN is typically 20 to 30% too narrow, by our tests."], "structure": {"cell": {"a": 9.699, "c": 5.924}, "sites": [["Y", "3d", 0.1132, 0.2986, 0], ["Y", "3d", 0.4729, 0.4383, 0.513], ["Al", "1a", 0, 0, 0.5845], ["Al", "1b", "1/3", "2/3", 0.6898], ["Si", "1c", "2/3", "1/3", 0.0895], ["S", "1a", 0, 0, 0.2114], ["S", "1c", "2/3", "1/3", 0.7319], ["S", "3d", 0.0981, 0.5684, 0.9243], ["S", "3d", 0.1862, 0.4243, 0.4586], ["S", "3d", 0.2417, 0.146, 0.7403], ["S", "3d", 0.4373, 0.1893, 0.2344]], "relaxed_in": "r²SCAN", "starting_structure": "a calculated one from the Materials Project"}, "values": {"bulk_modulus_GPa": 67.3, "shear_modulus_GPa": 33.1, "young_modulus_GPa": 85.2, "poisson_ratio": 0.29, "elastically_stable": true, "elastic_constants_GPa": {"C11": 124, "C12": 38.7, "C13": 55.0, "C33": 73.2, "C44": 40.7, "C14": 4.1, "C15": 3.3}, "density_g_per_cm3": 3.66, "hydrostatic_bulk_modulus_GPa": 65.7, "bulk_modulus_bounds_GPa": [65.7, 68.8], "shear_modulus_bounds_GPa": [29.8, 36.3], "universal_anisotropy_index": 1.1, "bulk_over_shear_modulus": 2.03, "young_moduli_along_x_y_z_GPa": [82.1, 82.1, 36.1], "linear_compressibilities_along_x_y_z_per_TPa": [3.1, 3.1, 9.01], "longitudinal_sound_speed_km_per_s": 5.51, "transverse_sound_speed_km_per_s": 3.01, "mean_sound_speed_km_per_s": 3.35, "debye_temperature_K": 362, "minimum_lattice_thermal_conductivity_W_per_m_K": 0.84}, "measured": ["Measured on Al0.50Y3(Si0.50Al0.50)S7 (alloy, hexagonal, P63): density 3.712 g/cm³ (single crystal, calculated from X-ray cell)."], "ground_state": {"method": "r²SCAN", "program": "dft", "energy_above_hull_meV_per_atom": 5, "magnetic_order": "none"}, "run_times": {"this_property": ["r²SCAN relaxation in a fixed cell for the elastic constants, 5 runs (23 atoms, 36 k-points): from 21 s (4 steps) to 46 s (6 steps) on 16 vCPUs (AMD EPYC), summing to 3.2 min."]}}